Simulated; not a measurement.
{"formula": "TaCu2Zn", "space_group": "P4/mmm", "property": "orbital make-up of the electronic states", "method": {"name": "r²SCAN, with Löwdin's projections of the states", "program": "our DFT code", "known_error": "In our tests on 61 crystals, our DFT code and VASP agreed within 0.05 eV on a centre and 1 point on a share nine times in ten, but another choice of orbitals often changes a share by 10 to 60% of itself, and typically moves a centre by 0.1 eV, or by 0.3 for an early metal's d and 0.7 for a metal's p."}, "notes": ["Our DFT code projects the states on free atoms' orbitals, made orthogonal by Löwdin's method, and our own script averages over energy, so counts and shares are approximate.", "A shell's centre is the mean energy of the middle 80% of its filled states, over all its element's atoms, and its marks are the means around their 10% and 90% points. Its count includes its share of the bonds, so a formally empty shell has one too.", "In our tests against measurement (in arXiv:1505.05245 and arXiv:2007.11150), r²SCAN put the d states of Zn and Cd 1.6 to 3.2 eV too high.", "Energies are from the Fermi level, and states are counted down to −12 eV, or −17 for Ta 5d and Zn 3d. A shell may have gaps between its marks, so its centre is a mean and needn't be a level. Weight in a distant band can pull a mark far out, and the centre too.", "Densities of states are of both spins, and are converged to about 5%, except beside narrow peaks and in dips. Those at the Fermi level are averaged over about 0.1 eV, so beside a steep edge they take in its tail.", "The rest of the states lies in shells that aren't named, such as most elements' outer s, or in no orbital, as between the atoms. Most metals' empty p shells aren't projected on, so their neighbours' counts and shares take in part of that weight.", "These states are calculated without spin–orbit coupling, which would split Ta 5d."], "values": {"filled_shells": {"Ta 5d": {"electrons_per_atom": 4.3, "centre_eV": -2.3, "lower_mark_eV": -4.9, "upper_mark_eV": -0.3}, "Cu 3d": {"electrons_per_atom": 9.7, "centre_eV": -3.43, "lower_mark_eV": -4.5, "upper_mark_eV": -2.4}, "Zn 3d": {"electrons_per_atom": 10.0, "centre_eV": -7.59, "lower_mark_eV": -8.0, "upper_mark_eV": -6.9}}, "states_at_the_fermi_level_per_eV_per_atom": 0.62, "mean_states_per_eV_per_atom_in_ranges_from_the_fermi_level": {"−1.5 to 0 eV": 0.58, "−0.3 to 0 eV": 0.59, "0 to 0.3 eV": 0.55, "0 to 1.5 eV": 0.35}, "shares_at_the_fermi_level_percent": {"Ta 5d": 55, "Cu 3d": 14, "the rest": 30}, "states_at_the_fermi_level_per_eV_per_atom_of_its_element": {"Ta 5d": 1.37, "Cu 3d": 0.18, "Zn 3d": 0.009}}, "structure": {"cell": {"a": 2.804, "c": 6.927}, "sites": [["Ta", "1a", 0, 0, 0], ["Cu", "2h", 0.5, 0.5, 0.2721], ["Zn", "1b", 0, 0, 0.5]], "relaxed_in": "r²SCAN", "starting_structure": "a calculated one from the Alexandria database"}, "ground_state": {"method": "r²SCAN", "program": "our DFT code", "energy_above_hull_meV_per_atom": 74, "magnetic_order": "none"}, "notes_on_the_results": {"notes": ["Within 1.5 eV of the Fermi level the density of states, per eV and atom and averaged over about 0.1 eV, is highest (0.63) at +0.05 eV. Within 1.5 eV of the Fermi level it is lowest (0.21) at the upper end of that range."]}, "run_times": {"this_property": ["Our DFT code, r²SCAN single point with density of states (4 atoms, 845 k-points, 5,290-point k-mesh for the density of states): 23 s on 4 vCPUs (AMD EPYC)."]}}